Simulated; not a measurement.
{"formula": "TeSe3O", "space_group": "P1", "property": "effective masses", "method": {"name": "r²SCAN+rVV10 without spin–orbit coupling or phonons, as the bare bands' conductivity masses, averaged over each edge's carriers at 300 K", "program": "The DFT code and BoltzTraP2 26.3.1", "known_error": "In our tests against HSE06 with spin–orbit coupling, r²SCAN's mean masses were 8% off for the electrons of 12 semiconductors and 13% off for the holes of nine, which were mostly too light."}, "notes": ["A carrier's mass is the harmonic mean over directions.", "The distance to the next band is the least at one k-point, among the states within 0.1 eV of the edge.", "Spin–orbit coupling on its heavy atoms can change the masses markedly.", "Coordinates of k are in the reciprocal axes of the conventional cell.", "The remaining notes are on the crystal's structure and ground state.", "The gap in r²SCAN+rVV10 is typically 20 to 30% too narrow, by our tests."], "caution": "The crystal's structure or ground state is in some doubt; see the notes after the results.", "structure": {"cell": {"a": 4.244, "b": 8.382, "c": 8.021, "alpha": 80.02, "beta": 84.12, "gamma": 76.17}, "sites": [["Te", "1a", 0, 0, 0], ["Te", "1a", 0.4194, 0.1276, 0.6129], ["Se", "1a", 0.1905, 0.6781, 0.0562], ["Se", "1a", 0.1379, 0.7744, 0.5102], ["Se", "1a", 0.2838, 0.3642, 0.8166], ["Se", "1a", 0.4877, 0.6732, 0.2886], ["Se", "1a", 0.8934, 0.5628, 0.6702], ["Se", "1a", 1.0449, 0.2538, 0.3942], ["O", "1a", 0.0837, 1.0224, 0.7573], ["O", "1a", 0.5671, 0.0151, 0.9612]], "relaxed_in": "r²SCAN+rVV10", "starting_structure": "a calculated one from the Alexandria database"}, "values": {"electron_mass_mₑ": 1.8, "electron_masses_by_direction_mₑ": {"at 11° from the normal to the ac plane": 0.88, "at 8° from a": 3.0, "at 3° from the normal to the ab plane": 6.5}, "electron_mass_within_layers_mₑ": 2.1, "electron_density_of_states_mass_mₑ": 3.5, "effective_density_of_conduction_states_at_300_K_per_cm3": 1.7e+20, "conduction_bottom_at": "near k = (0.04, 0.08, 0.19)", "distance_to_the_next_conduction_band_eV": 0.5, "hole_mass_mₑ": 1.6, "hole_masses_by_direction_mₑ": {"at 11° from [1−11]": 1.0, "at 20° from [1−1−1]": 1.7, "at 25° from a": 3.9}, "hole_mass_within_layers_mₑ": 1.6, "hole_density_of_states_mass_mₑ": 1.9, "effective_density_of_valence_states_at_300_K_per_cm3": 6.6e+19, "valence_top_at": "zone-boundary point k = (0, 0, 0.5)", "distance_to_the_next_valence_band_eV": 0.22}, "ground_state": {"method": "r²SCAN+rVV10", "program": "dft", "energy_above_hull_meV_per_atom": 134, "magnetic_order": "none"}, "notes_on_the_results": {"notes": ["The remaining notes are on the crystal's structure and ground state.", "The crystal's relaxation moved far from the starting structure."]}, "run_times": {"this_property": ["r²SCAN+rVV10 single point with band energies, 5 runs (10 atoms, 48 k-points): from 23 s (bands at 284 k-points) to 36 s (bands at 320 k-points) on 16 vCPUs (AMD EPYC), summing to 2.4 min.", "r²SCAN+rVV10 single point with band energies (10 atoms, 48 k-points, bands at 1 k-point): 20 s on 4 vCPUs (AMD EPYC).", "BoltzTraP2, band interpolation and Boltzmann transport (10 atoms, 5 bands, 628 irreducible k-points): 12 s on 4 vCPUs (AMD EPYC).", "Together these used 41 vCPU-minutes."]}}